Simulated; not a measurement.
{"formula": "Bi2CuRuO6", "space_group": "P2_1/c", "property": "magnetic ground state among collinear orders", "method": {"name": "r²SCAN", "program": "dft", "known_error": "On insulators without a U in our tests, it told rightly whether a magnet has a net moment or is an antiferromagnet in 124 of 135, missed measured ordered moments by 0.4 μB on average, and gave an order to 9 of 22 that really have none. Its competing phases and elements may have used any of our builds. Put on one zero, their energies agreed within 0.13 meV per atom in nine of ten, but about one magnetic run in fifty ended in another state."}, "notes": ["The moments are spins alone, and a site's is that within a sphere whose radius is about 0.4 of its atom's shortest bond. That holds only a third to three quarters of a 4d or 5d ion's spin.", "A label such as O2 counts that element's sites, in the structure's order.", "The values with spin–orbit coupling rest on a further run, with no atom moved and the spins started along c. All the others leave it out.", "r²SCAN binds monovalent Cu in oxides too weakly against divalent Cu and the metal, by about 0.1 eV for each Cu atom in our test against measurement. So it makes Cu₂O unstable against CuO and Cu, though the real one is stable.", "The magnetic orders were compared without spin–orbit coupling, which is strong on Ru, and can change which is lowest."], "caution": "Some of these results are doubtful; see the notes after them.", "values": {"magnetic_order": "antiferromagnetic", "kind_of_order_is_decided_in_this_method": true, "net_moment_μB_per_formula_unit": 0.0, "site_moments_μB": {"Cu": [0.49, -0.49], "Ru": [1.1, -1.1], "O2": [0.13, -0.13], "O3": [0.08, -0.08]}, "with_spin_orbit": {"sizes_of_spin_moments_μB": {"Cu": 0.5, "Ru": 1.08}}, "without_it_on_the_same_k_points": {"sizes_of_spin_moments_μB": {"Cu": 0.49, "Ru": 1.1}}, "list_of_orders": [{"order": "the ground state's order (spins opposed in none of the Cu–Ru pairs at 3.76 Å, all at 4.07 Å and none of the Cu–Cu pairs at 5.46 Å)", "energy_meV_per_magnetic_atom": -13.4}, {"order": "spins opposed in none of the Cu–Ru pairs at 3.76 Å, half at 4.07 Å and none of the Cu–Cu pairs at 5.46 Å", "energy_meV_per_magnetic_atom": -5.4}, {"order": "parallel spins", "energy_meV_per_magnetic_atom": 0}, {"order": "Cu opposed to Ru (spins opposed in all of the Cu–Ru pairs at 3.76 Å, all at 4.07 Å and none of the Cu–Cu pairs at 5.46 Å)", "energy_meV_per_magnetic_atom": 31}]}, "structure": {"cell": {"a": 5.488, "b": 6.019, "c": 9.404, "beta": 126.84}, "sites": [["Bi", "4e", 0.2319, 0.0692, 0.7371], ["Cu", "2a", 0, 0, 0], ["Ru", "2d", 0.5, 0, 0.5], ["O", "4e", 0.1472, 0.1658, 0.4706], ["O", "4e", 0.2681, 0.7271, 0.4394], ["O", "4e", 0.3548, 0.0389, 0.2463]], "relaxed_in": "r²SCAN", "starting_structure": "a calculated one from the Alexandria database"}, "ground_state": {"method": "r²SCAN", "program": "dft", "energy_above_hull_meV_per_atom": 81}, "notes_on_the_results": {"notes": ["By their coarse meshes of k-points, the list's energies can be several meV off.", "In a separate calculation of its elastic constants at 0 K, a strain lowered the structure's energy, so it came out mechanically unstable. These values are for it undistorted.", "Spins are parallel out to 3.76 Å, and opposed in all of the Cu–Ru pairs at 4.07 Å and in none of the Cu–Cu pairs at 5.49 Å. The spins form alternating (010) layers, 3.0 Å apart. The pairs that O bridges at over 140° are Cu–O–Ru at 3.76 Å (142°), all parallel; and Cu–O–Ru at 4.07 Å (143 to 146°), all opposed.", "This is the lowest state found from 20 collinear starts. The list's distances and energies, per Cu or Ru atom, are from rougher runs with fewer k-points, on the structure relaxed from parallel spins. With the two compared states relaxed and with the full k-points, this state lies 19.8 meV per Cu or Ru atom below parallel spins. The list leaves out further states, from +1.0 up.", "Without a U, the gap in r²SCAN of a compound with moments on an open d shell can be several times too narrow."]}}